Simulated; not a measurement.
{"formula": "Sr3CrN3", "space_group": "P6_3/m", "property": "Seebeck coefficient against doping and temperature", "of": {"carriers": "holes"}, "method": {"name": "Boltzmann equation at a constant relaxation time, on r²SCAN's bands with spin–orbit coupling", "program": "The DFT code and BoltzTraP2 26.3.1", "known_error": "In our tests on six undoped semimetals at 300 K, it had the wrong sign in four, and missed the measured coefficients by 9 to 177 μV/K. In later tests with the DFT code on ScAs and WSi₂, whose bands overlap by over 1 eV, it had the right signs, and missed their small coefficients by up to 7 μV/K. Our only test on a doped crystal whose bands overlap by over 0.1 eV in r²SCAN was Cu₃SbSe₄, which is really a semiconductor, and there it missed measured coefficients by up to 340 μV/K."}, "notes": ["BoltzTraP2 interpolated the bands from 444 k-points that symmetry leaves distinct, and misses further points near the edges by about 4 meV.", "Each mass is that of one parabolic band with as many holes and the same conductivity or Seebeck coefficient. Those are of the holes alone, and count the undoped crystal's own among them. The Seebeck mass is null where no such band was found.", "The values without an axis are for grains of all orientations side by side.", "While one sign of carrier conducts, the coefficient depends on how the relaxation time changes with energy, and not on its length. The second set of values has scattering in proportion to the density of states, which in doped crystals missed measurements by more, nearly always falling short, and sometimes had the wrong sign. Among undoped semimetals it had the measured sign in CoSi, NbP, NbAs, TaAs and ScAs, but on r²SCAN's bands not in Fe₂VAl.", "Doping only moves the Fermi level in the static crystal's bands, which is crude at 10²¹ per cm³. Phonon drag and polarons are left out, and whether the crystal can be so doped or so heated isn't calculated."], "caution": "Some of these results are doubtful; see the notes after them.", "structure": {"cell": {"a": 7.787, "c": 5.211}, "sites": [["Sr", "6h", 0.3569, 0.0832, 0.25], ["Cr", "2c", "1/3", "2/3", 0.25], ["N", "6h", 0.1224, 0.684, 0.25]], "relaxed_in": "r²SCAN", "starting_structure": "a calculated one from the Materials Project"}, "values": {"net_doping_per_cm3": [1e+18, 1e+19, 1e+20, 1e+21], "seebeck_coefficient_microvolt_per_K": {"300 K": [-5, -5, -6, -2], "600 K": [-7, -7, -7, -9], "900 K": [-8, -8, -9, -15]}, "seebeck_coefficient_with_scattering_by_density_of_states_microvolt_per_K": {"300 K": [-5, -6, -7, -2], "600 K": [-9, -9, -10, -16], "900 K": [-8, -8, -10, -25]}, "seebeck_coefficient_by_axis_microvolt_per_K": {"a": {"300 K": [-14, -14, -14, -12], "600 K": [-25, -25, -25, -22], "900 K": [-33, -33, -33, -28]}, "c": {"300 K": [-4, -4, -5, -1], "600 K": [-4, -4, -5, -8], "900 K": [-4, -4, -5, -13]}}, "conductivity_over_relaxation_time_1e18_per_ohm_m_s": {"300 K": [34, 34, 34, 31], "600 K": [34, 34, 34, 31], "900 K": [33, 33, 33, 31]}, "conductivity_over_relaxation_time_by_axis_1e18_per_ohm_m_s": {"a": {"300 K": [6.0, 6.0, 5.8, 4.4], "600 K": [6.0, 6.0, 5.8, 4.5], "900 K": [6.0, 6.0, 5.9, 4.7]}, "c": {"300 K": [90, 90, 89, 86], "600 K": [89, 89, 89, 85], "900 K": [88, 88, 88, 83]}}, "undoped_seebeck_coefficient_microvolt_per_K": {"300 K": -5, "600 K": -7, "900 K": -8}, "undoped_seebeck_coefficient_with_scattering_by_density_of_states_microvolt_per_K": {"300 K": -5, "600 K": -9, "900 K": -8}, "undoped_seebeck_coefficient_by_axis_microvolt_per_K": {"a": {"300 K": -14, "600 K": -25, "900 K": -33}, "c": {"300 K": -4, "600 K": -4, "900 K": -4}}, "undoped_conductivity_over_relaxation_time_1e18_per_ohm_m_s": {"300 K": 34, "600 K": 34, "900 K": 33}, "undoped_conductivity_over_relaxation_time_by_axis_1e18_per_ohm_m_s": {"a": {"300 K": 6.0, "600 K": 6.0, "900 K": 6.0}, "c": {"300 K": 90, "600 K": 90, "900 K": 88}}, "undoped_carriers_of_each_sign_per_cm3": {"300 K": 2.3e+20, "600 K": 3.1e+20, "900 K": 4.1e+20}, "fermi_level_below_the_valence_band_top_eV": {"300 K": [0.41, 0.41, 0.43, 0.57], "600 K": [0.41, 0.41, 0.43, 0.57], "900 K": [0.41, 0.41, 0.43, 0.57]}, "conductivity_mass_in_electron_masses": {"300 K": [0.41, 0.41, 0.42, 0.91], "600 K": [0.5, 0.51, 0.53, 1.0], "900 K": [0.66, 0.66, 0.7, 1.2]}, "seebeck_mass_in_electron_masses": {"300 K": [0.72, 0.73, 0.81, null], "600 K": [0.6, 0.6, 0.61, 0.21], "900 K": [0.53, 0.53, 0.52, 0.27]}, "overlap_of_these_bands_eV": 0.48}, "ground_state": {"method": "r²SCAN", "program": "dft", "energy_above_hull_meV_per_atom": 0, "magnetic_order": "none"}, "notes_on_the_results": {"notes": ["The undoped crystal's own electrons and holes change the coefficient by 10 μV/K or more up to 10²⁰ per cm³ at 300 K, up to 10²¹ at 600 K and up to 10²¹ at 900 K, and the second set's often at heavier doping and lower temperature too. Those values, of which some even have their sign reversed, hang on the overlap, and on giving electrons and holes the same relaxation time. r²SCAN can close a real gap. HSE06 gives these bands no gap.", "The bands have an overlap of 0.48 eV, against an overlap of 0.49 eV without spin–orbit coupling. A narrow gap or an overlap can change much with the method, and these results with it.", "Within 0.3 eV of their top, the valence bands have maxima at A (one valley). Valleys with a barrier of under 15 meV between them count as one.", "If the real crystal has a gap, even HSE06 may leave it too narrow or closed, since the structure was relaxed without one, which can move the bonds that set it.", "The undoped values hang on the overlap, and the coefficient above all on the assumption that electrons and holes have the same relaxation time.", "No doping that was calculated gives the coefficient the carriers' own sign, so they have no power factor.", "The remaining notes are on the crystal's structure and ground state.", "The ground state's bands, in r²SCAN, touch or overlap only slightly, and that functional can close a real gap."]}, "run_times": {"this_property": ["r²SCAN+SOC single point with band energies, 4 runs (14 atoms, 216 k-points): from 18 s (bands at 20 k-points) to 1.7 min (bands at 254 k-points) on 16 vCPUs (AMD EPYC), summing to 3.5 min.", "BoltzTraP2, band interpolation and Boltzmann transport (14 atoms, 12 bands, 444 irreducible k-points): 14 s on 4 vCPUs (Intel Xeon).", "BoltzTraP2, band interpolation and search for valleys (14 atoms, 12 bands, 444 irreducible k-points): 10 s on 4 vCPUs (Intel Xeon).", "Together these used 58 vCPU-minutes."]}}